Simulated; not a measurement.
{"formula": "Cs5SbS4F2", "space_group": "Amm2", "property": "effective masses", "method": {"name": "r²SCAN+rVV10 without spin–orbit coupling or phonons, as the bare bands' conductivity masses, averaged over each edge's carriers at 300 K", "program": "The DFT code and BoltzTraP2 26.3.1", "known_error": "We have no test on bands as narrow as its holes', whose masses depend strongly on the functional, and whose real carriers often hop as small polarons, while in our tests the electrons' masses of 12 semiconductors were 8% off HSE06's."}, "notes": ["A carrier's mass is the harmonic mean over directions.", "The distance to the next band is the least at one k-point, among the states within 0.1 eV of the edge.", "A density-of-states mass gives the effective density of states at 300 K, and can lie under the conductivity mass where a band isn't parabolic.", "Values are capped at 50 mₑ. A heavier mass is only rough, and the interpolation's noise can make it far too light.", "Coordinates of k are in the reciprocal axes of the conventional cell.", "The remaining notes are on the crystal's structure and ground state.", "The gap in r²SCAN+rVV10 is typically 20 to 30% too narrow, by our tests."], "values": {"electron_mass_mₑ": 1.0, "electron_masses_by_direction_mₑ": {"along a": 0.68, "along c": 1.2, "along b": 1.7}, "electron_density_of_states_mass_mₑ": 1.0, "effective_density_of_conduction_states_at_300_K_per_cm3": 2.6e+19, "conduction_bottom_at": "zone-boundary point k = (0, 1, 0)", "distance_to_the_next_conduction_band_eV": 1.27, "hole_mass_mₑ": 36, "hole_masses_by_direction_mₑ": {"along b": 23, "along c": 42, "along a": "over 50"}, "hole_density_of_states_mass_mₑ": 16, "effective_density_of_valence_states_at_300_K_per_cm3": 1.7e+21, "valence_top_at": "zone-boundary point k = (0, 1, 0)", "distance_to_the_next_valence_band_eV": 0.03}, "structure": {"cell": {"a": 9.03, "b": 12.32, "c": 7.836}, "sites": [["Cs", "2a", 0, 0, 0], ["Cs", "8f", 0.2263, 0.1992, 0.3934], ["Sb", "2b", 0.5, 0, 0.8947], ["S", "4c", 0.288, 0, 0.7218], ["S", "4e", 0.5, 0.1503, 0.0766], ["F", "4d", 0, 0.2128, 0.1303]], "relaxed_in": "r²SCAN+rVV10", "starting_structure": "a calculated one from the Alexandria database"}, "ground_state": {"method": "r²SCAN+rVV10", "program": "dft", "energy_above_hull_meV_per_atom": 73, "magnetic_order": "none"}, "notes_on_the_results": {"notes": ["Holes, whose edge lies at the zone-boundary point k = (0, 1, 0): 22.9 mₑ along b, 42.3 along c and 62 along a, with a harmonic mean of 36.0. Their density-of-states mass, with all bands and valleys, is 16.5 mₑ. At the edge's own wavevector, the next band lies 0.15 eV lower. Among the states within 0.1 eV of the edge, that vertical distance falls to about 0.03 eV."]}, "run_times": {"this_property": ["r²SCAN+rVV10 single point with band energies, 5 runs (12 atoms, 36 k-points): from 11 s (bands at 32 k-points) to 69 s (bands at 320 k-points) on 16 vCPUs, summing to 3.1 min.", "r²SCAN+rVV10 single point with band energies (12 atoms, 36 k-points, bands at 1 k-point): 25 s on 4 vCPUs (Intel Xeon).", "BoltzTraP2, band interpolation and Boltzmann transport (12 atoms, 6 bands, 298 irreducible k-points): 4 s on 4 vCPUs (AMD EPYC).", "Together these used 51 vCPU-minutes."]}}